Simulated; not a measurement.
{"formula": "Y6Fe2Au", "space_group": "Immm", "property": "relaxed structure and formation energy", "method": {"name": "r²SCAN", "program": "dft", "known_error": "On magnetic metals in our tests, it missed measured formation enthalpies by 0.08 eV per atom and volumes by 2% on average. Its competing phases and elements may have used any of our builds. Put on one zero, their energies agreed within 0.13 meV per atom in nine of ten, but about one magnetic run in fifty ended in another state."}, "notes": ["The values with spin–orbit coupling rest on a further run, with no atom moved and the spins started along c. All the others leave it out.", "The hull is built from a list of measured and predicted phases of these elements, in the same method. Most of those were relaxed by a learned potential and then loosely by DFT, which in a few left the potential's cell as it was.", "In our tests the cohesive energies of 22 transition metals missed by 0.4 eV per atom on average, and a compound carries its elements' errors in proportion.", "The states at the Fermi level are averaged over about 0.1 eV.", "A label such as Y1 counts that element's sites, in the structure's order.", "The formation energy is relative to hcp Y (ferromagnetic in r²SCAN, unlike the real metal; the moments lower that metal by about 40 meV per Y atom), ferromagnetic bcc Fe and fcc Au.", "Our list of phases has no other structure of this formula, so none was compared.", "r²SCAN puts the magnetic metals Cr, Fe and Co too low in energy beside many of their compounds, so one that has been made can seem unstable, most of all where that element is among its competing phases. In our tests, the formation energies of CoSb, Co₂P, Zr₂Co, HfCo₂, FeGe, FeSi and Cr₃Si lay about 0.1 to 0.2 eV per atom above measured ones, but those of Pt's alloys with Cr or Fe (CrPt₃, FePt, FePt₃ and Fe₃Pt) lay about as far below.", "r²SCAN can give a metal moments that are too large, or that the real one lacks, and can choose the wrong order."], "structure": {"cell": {"a": 9.654, "b": 9.501, "c": 9.914}, "sites": [["Y", "8l", 0, 0.3042, 0.2448], ["Y", "8m", 0.2014, 0, 0.1806], ["Y", "8n", 0.2718, 0.319, 0], ["Fe", "4g", 0, 0.1219, 0], ["Fe", "4i", 0, 0, 0.3904], ["Au", "2b", 0, 0.5, 0.5], ["Au", "2d", 0.5, 0, 0.5]], "relaxed_in": "r²SCAN", "before_relaxation": {"source": "a guess, made by putting other elements into a known structure and scaling its cell", "space_group": "Immm", "cell": {"a": 9.364, "b": 9.581, "c": 9.869}, "sites": [["Y", "8l", 0, 0.3089, 0.2414], ["Y", "8m", 0.192, 0, 0.1725], ["Y", "8n", 0.2804, 0.3204, 0], ["Fe", "4g", 0, 0.1523, 0], ["Fe", "4i", 0, 0, 0.381], ["Au", "2b", 0, 0.5, 0.5], ["Au", "2d", 0.5, 0, 0.5]]}}, "values": {"formation_energy_eV_per_atom": -0.151, "energy_above_hull_meV_per_atom": 90, "cohesive_energy_eV_per_atom": 4.32, "band_gap_eV": 0.0, "states_at_fermi_level_per_eV_per_atom": 0.85, "unenhanced_sommerfeld_coefficient_mJ_per_K2_per_mol_of_atoms": 2.0, "density_g_per_cm3": 6.15, "volume_Å3_per_atom": 25.26, "magnetic_order": "antiferromagnetic", "kind_of_order_is_decided_in_this_method": true, "net_moment_μB_per_formula_unit": 0.0, "formation_energy_with_spin_orbit_eV_per_atom": -0.161, "band_gap_with_spin_orbit_eV": 0.0, "states_at_fermi_level_with_spin_orbit_per_eV_per_atom": 0.85, "dimensions_of_bonding": 3, "is_polar": false, "nearest_neighbours_Å": {"Fe–Fe": 2.17, "Y–Fe": 2.85, "Y–Au": 3.06}, "neighbours": {"Y1": "2 Fe at 2.98 and 3.23 Å, 2 Au at 3.06 and 3.14 Å and 9 Y at 3.51 to 3.72 Å", "Y2": "3 Fe (1 at 2.85 and 2 at 2.89 Å), 1 Au at 3.39 Å and 9 Y at 3.51 to 3.61 Å", "Y3": "3 Fe (2 at 3.00 and 1 at 3.22 Å), 2 Au at 3.14 and 3.75 Å and 9 Y at 3.44 to 3.61 Å", "Fe1 and Fe2": "1 Fe at 2.17 to 2.32 Å and 8 Y at 2.85 to 3.23 Å", "Au1": "12 Y (4 at 3.14, 4 at 3.39 and 4 at 3.75 Å) [icosahedron]", "Au2": "8 Y (4 at 3.06 and 4 at 3.14 Å)"}, "shortest_distances_of_other_pairs_Å": {"Fe–Au": 3.59}, "lowest_mixture_of_other_formulas": [{"formula": "Y", "share_of_atoms": 0.387}, {"formula": "Y2Au", "space_group": "Pnma", "share_of_atoms": 0.333, "formation_energy_eV_per_atom": -0.709, "structure_is_from": "the Materials Project"}, {"formula": "Y6Fe23", "space_group": "Fm-3m", "share_of_atoms": 0.28, "formation_energy_eV_per_atom": -0.017, "structure_is_from": "the Materials Project"}], "energy_above_that_mixture_meV_per_atom": 90}, "notes_on_the_results": {"notes": ["DFT reaches this structure both by itself and after a learned potential has taken the relaxation's first steps. No distortion of lower symmetry was looked for, except any that an order of spins or orbitals brings, so the crystal may be unstable against one."]}, "run_times": {"relaxation_and_ground_state": ["The learned potential PET-OMat, first guess at the structure, which DFT may not use (18 atoms): 17 s on 4 vCPUs (AMD EPYC).", "r²SCAN single point, 3 runs (18 atoms): from 26 s (72 k-points, light settings) to 50 s (3×3×3 k-mesh, spin-polarised) on 4 vCPUs (Intel Xeon), summing to 2.0 min.", "r²SCAN single point, 29 runs (spin-polarised): from 10 s (18 atoms, 72 k-points, light settings) to 2.2 min (36 atoms, 48 k-points, light settings) on 16 vCPUs, summing to 28 min.", "r²SCAN relaxation, 3 runs (spin-polarised): from 34 s (18 atoms, 32 k-points, 6 steps) to 2.3 min (18 atoms, 96 k-points, 9 steps) on 16 vCPUs, summing to 3.6 min.", "r²SCAN single point with band energies (36 atoms, 96 k-points, bands at 84 k-points, spin-polarised): 2.5 min on 16 vCPUs (Intel Xeon).", "r²SCAN single point with density of states (36 atoms, 3×3×3 k-mesh, 6×6×6 k-mesh for the density of states, spin-polarised): 1.8 min on 16 vCPUs (Intel Xeon).", "r²SCAN+SOC single point with density of states (36 atoms, 3×3×3 k-mesh, 6×6×6 k-mesh for the density of states): 3.8 min on 16 vCPUs (AMD EPYC).", "Together these used 11 vCPU-hours."]}}